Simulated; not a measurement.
{"formula": "CoAs2O6", "space_group": "P-31m", "property": "electronic permittivity and Born charges", "method": {"name": "HSE06 perturbation theory, with the ions held, on the structure from r²SCAN+U (U = 2.3 eV on Co), in its magnetic order", "program": "dft", "known_error": "In our tests of HSE06 on 15 magnetic insulators, beside four in which it gave no value or didn't finish, the electronic permittivity was typically 6% from the measured one, and no crystal's mean error was much over 10%, except in two compounds of Eu, whose values were 20 and 51% too high."}, "notes": ["The indices and the reflectance, at normal incidence, hold well below the gap and above the vibrations, and the polarisability is by Clausius and Mossotti's relation. A single permittivity is a mean over directions, and the single index and the reflectance follow from the mean electronic permittivity. The principal indices are listed lowest first, and the birefringence is their spread.", "Tensors have x along a and y in the plane of a and b, and a Born tensor is that of the atom at its site's listed position, with a row for each direction of the field.", "The structure's stability wasn't tested in HSE06.", "The remaining notes are on the crystal's structure and ground state.", "In our tests on oxides, the gap in r²SCAN with a U missed measured ones by 0.5 eV on average, and was about as often too wide as too narrow.", "r²SCAN+U can choose the wrong magnetic order, or give one to a crystal that really has none."], "values": {"electronic_permittivity": 3.8, "refractive_index": 1.95, "principal_refractive_indices": [1.855, 1.995, 1.995], "birefringence": 0.14, "reflectance_below_the_gap": 0.104, "electronic_polarisability_Å3_per_formula_unit": 10.3, "electronic_permittivity_tensor": [[3.98, 0, 0], [0, 3.98, 0], [0, 0, 3.44]], "born_charges_e": [{"site": "Co", "mean": 2.51, "tensor": [[2.32, 0, 0], [0, 2.32, 0], [0, 0, 2.9]]}, {"site": "As", "mean": 4.44, "tensor": [[5.02, 0, 0], [0, 5.02, 0], [0, 0, 3.28]]}, {"site": "O", "mean": -1.9, "tensor": [[-1.78, 0, -0.45], [0, -2.34, 0], [-0.52, 0, -1.58]]}]}, "structure": {"cell": {"a": 4.789, "c": 4.503}, "sites": [["Co", "1a", 0, 0, 0], ["As", "2d", "1/3", "2/3", 0.5], ["O", "6k", 0.3638, 0, 0.276]], "relaxed_in": "r²SCAN+U (U = 2.3 eV on Co)", "starting_structure": "a calculated one from the Materials Project"}, "ground_state": {"method": "r²SCAN+U", "program": "dft", "energy_above_hull_meV_per_atom": 0, "magnetic_order": "antiferromagnetic"}, "run_times": {"this_property": ["HSE06 single point (18 atoms, 18 k-points, spin-polarised): 31 s on 16 vCPUs (AMD EPYC).", "HSE06 DFPT permittivity and Born charges with their ground state, 2 runs (18 atoms, spin-polarised): 4.1 min (18 k-points) and 13 min (75 k-points) on 16 vCPUs.", "Together these used 4.7 vCPU-hours."]}}